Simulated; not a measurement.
{"formula": "LaRhPdIn", "space_group": "P-6m2", "property": "optical response and colour of a metal", "method": {"name": "r²SCAN", "program": "dft", "known_error": "In our tests on 21 metals, its reflectance near 633 nm missed the measured one by 4 percentage points in the median, but by 19 to 28 in copper, TiN and AuAl₂, and in an earlier test by 38 in VN."}, "notes": ["The spectrum is that of independent particles, without local fields or spin–orbit coupling. The free electrons' damping isn't calculated, but taken as 0.1 eV. The transitions between bands are smeared by 0.1 eV, and their lifetimes, which would smooth peaks and dips, are left out.", "A reflectance is a flat surface's at normal incidence, and the colour is that of its mirror reflection in daylight. They and ε are means over polarisations. The film is free-standing and has that mean ε, and the sunlight is AM1.5G. The sphere is far smaller than the wavelength, and a value for a range is a mean over photon energy.", "r²SCAN misplaces the f levels of La, so the transitions from or to them are unreliable.", "The lowest plasmon is taken as the first energy at which ε₁ rises through zero with an ε₂ under 2, or under 5 if that zero is sharp. The strongest peak of energy loss can lie far higher. Over 8 eV ε₁ often grazes zero, so the plasmon can be many eV wide, and another zero could have counted. Its energy hasn't been tested against measurement."], "values": {"unscreened_plasma_energy_of_free_electrons_eV": 3.89, "least_unscreened_plasma_energy_over_polarisations_eV": 2.88, "polarisation_of_plasmon_and_onset": "across c", "lowest_plasmon_eV": 10.39, "interband_onset_eV": null, "reflectance_percent": {"450 nm": 52, "550 nm": 49, "633 nm": 50, "650 nm": 51}, "permittivity_at_633_nm": {"ε1": -1.4, "ε2": 14}, "interband_ε2": {"0.5 eV": 93, "0.75 eV": 50, "1 eV": 26, "1.25 eV": 22, "1.5 eV": 17, "2 eV": 14, "3 eV": 9.3, "5 eV": 6.7}, "plasmonic_quality_−ε1/ε2_at_633_nm": 0.1, "colour_CIELAB": {"L*": 76, "a*": 1, "b*": -1, "C*": 2}, "sunlight_absorbed_by_an_opaque_piece_percent": 41, "daylight_through_a_10_nm_film_percent": 30, "width_of_hyperbolic_range_eV": 0.0, "absorption_of_a_small_sphere_in_water_um2_per_um3": {"400 to 700 nm": 20, "700 to 1350 nm": 6.4}, "mean_interband_ε2_from_800_to_2500_nm": 36}, "structure": {"cell": {"a": 4.602, "c": 9.407}, "sites": [["La", "1a", 0, 0, 0], ["La", "1d", "1/3", "2/3", 0.5], ["Rh", "2g", 0, 0, 0.3184], ["Pd", "2h", "1/3", "2/3", 0.1701], ["In", "2i", "2/3", "1/3", 0.2574]], "relaxed_in": "r²SCAN", "starting_structure": "a calculated one from the Open Quantum Materials Database"}, "ground_state": {"method": "r²SCAN", "program": "dft", "energy_above_hull_meV_per_atom": 34, "magnetic_order": "none"}, "notes_on_the_results": {"notes": ["The free electrons' plasma energy is 3.89 eV (4.3 across c and 2.9 along c). The plasmon is given for light polarised across c, where the crystal conducts best. That polarisation's ε₁ first rises through zero at 3.52 eV, but with an ε₂ of 7.0 that is too damped to count as a plasmon. The lowest zero that is sharp, or has little loss, is the plasmon at 10.39 eV.", "For light polarised across c, the ε₂ of the transitions between bands is already over 1 at 0.3 eV, the lowest energy that is looked at, so no onset is given. A clear window, in which it stays under 1 just above the plasmon, is looked for only where the plasmon lies under 5 eV.", "At 633 nm, by axis, ε is −2.5 + 14i across c and 0.83 + 15i along c. Depending on the polarisation, it reflects 52% across c and 48% along c, a contrast of 4 points.", "The absorption of a small sphere of it in water has no strong, clear peak between 0.5 and 5 eV, but rises to 75 μm² per μm³ by 5 eV. The sphere's plasmon needs ε₁ near −3.5 and a small ε₂.", "From 1.87 eV to 2.87 eV, ε₁ is negative for one polarisation and positive for another, and that is the widest of several such stretches. But to count as hyperbolic it has to be larger in size than ε₂ in both, and no such range is 0.05 eV wide. Within that stretch it comes nearest at 2.30 eV, where ε is −1.8 + 15i across c and 1.6 + 14i along c."]}, "run_times": {"this_property": ["r²SCAN single point with independent-particle optics (8 atoms, 500 k-points, 155 bands, k·p interpolation between the k-points): 2.1 min on 4 vCPUs (Intel Xeon)."]}}